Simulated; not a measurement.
{"formula": "IrSbSe", "space_group": "P2_13", "property": "Seebeck coefficient against doping and temperature", "of": {"carriers": "electrons"}, "method": {"name": "Boltzmann equation at a constant relaxation time, on r²SCAN's bands with spin–orbit coupling", "program": "The DFT code and BoltzTraP2 26.3.1", "known_error": "In our only tests with gaps over 1 eV in r²SCAN, on three oxides and TiCoSb, whose gaps reach 2.2 eV, it fell short of all 14 measured coefficients, typically by a third."}, "notes": ["BoltzTraP2 interpolated the bands from 270 k-points that symmetry leaves distinct, and misses further points near the edges by about 3 meV.", "Each mass is that of one parabolic band with as many electrons and the same conductivity or Seebeck coefficient.", "While one sign of carrier conducts, the coefficient depends on how the relaxation time changes with energy, and not on its length. The second set of values has scattering in proportion to the density of states, which in doped crystals missed measurements by more, nearly always falling short, and sometimes had the wrong sign.", "Doping only moves the Fermi level in the static crystal's bands, which is crude at 10²¹ per cm³. Phonon drag and polarons are left out, and whether the crystal can be so doped or so heated isn't calculated.", "The remaining notes are on the crystal's structure and ground state.", "The gap in r²SCAN is typically 20 to 30% too narrow, by our tests."], "caution": "Some of these results are doubtful; see the notes after them.", "structure": {"cell": {"a": 6.229}, "sites": [["Ir", "4a", 0.254, 0.254, 0.254], ["Sb", "4a", 0.626, 0.626, 0.626], ["Se", "4a", 0.8703, 0.8703, 0.8703]], "relaxed_in": "r²SCAN", "starting_structure": "a calculated one from the Materials Project"}, "values": {"net_doping_per_cm3": [1e+18, 1e+19, 1e+20, 1e+21], "seebeck_coefficient_microvolt_per_K": {"300 K": [-666, -468, -275, -114], "600 K": [-764, -566, -369, -183], "900 K": [-787, -612, -414, -220]}, "seebeck_coefficient_with_scattering_by_density_of_states_microvolt_per_K": {"300 K": [-598, -401, -215, -82], "600 K": [-716, -518, -323, -152], "900 K": [-715, -579, -383, -198]}, "conductivity_over_relaxation_time_1e18_per_ohm_m_s": {"300 K": [0.023, 0.23, 2.2, 20], "600 K": [0.02, 0.2, 2.0, 19], "900 K": [0.02, 0.19, 1.9, 19]}, "undoped_seebeck_coefficient_microvolt_per_K": {"900 K": 167}, "undoped_seebeck_coefficient_with_scattering_by_density_of_states_microvolt_per_K": {"900 K": 527}, "undoped_conductivity_over_relaxation_time_1e18_per_ohm_m_s": {"900 K": 0.0043}, "undoped_carriers_of_each_sign_per_cm3": {"900 K": 8.7e+16}, "fermi_level_above_the_conduction_band_bottom_eV": {"300 K": [-0.14, -0.08, -0.01, 0.08], "600 K": [-0.33, -0.21, -0.09, 0.05], "900 K": [-0.54, -0.37, -0.19, 0.01]}, "conductivity_mass_in_electron_masses": {"300 K": [1.2, 1.2, 1.3, 1.4], "600 K": [1.4, 1.4, 1.4, 1.4], "900 K": [1.5, 1.5, 1.5, 1.5]}, "seebeck_mass_in_electron_masses": {"300 K": [3.8, 3.8, 3.9, 4.2], "600 K": [4.1, 4.1, 4.1, 4.1], "900 K": [3.9, 3.9, 3.9, 3.8]}, "highest_power_factor_over_relaxation_time_1e10_W_per_m_K2_s": {"300 K": 26, "600 K": 65, "900 K": 92}, "doping_at_that_power_factor_per_cm3": {"300 K": 8e+20, "600 K": 1e+21, "900 K": 1e+21}, "seebeck_coefficient_at_that_power_factor_microvolt_per_K": {"300 K": -125, "600 K": -183, "900 K": -220}, "gap_of_these_bands_eV": 1.4}, "ground_state": {"method": "r²SCAN", "program": "dft", "energy_above_hull_meV_per_atom": 0, "magnetic_order": "none"}, "notes_on_the_results": {"notes": ["The undoped crystal's own electrons and holes change the coefficient by 10 μV/K or more up to 10¹⁸ per cm³ at 900 K, and the second set's often at heavier doping and lower temperature too. Those values hang on the gap, and on giving electrons and holes the same relaxation time. r²SCAN usually makes a gap too narrow. HSE06 gives these bands a gap of 1.82 eV.", "The bands have a gap of 1.40 eV, against a gap of 1.48 eV without spin–orbit coupling.", "Within 0.3 eV of their bottom, the conduction bands have minima at a point near k = (0.18, 0, 0.17) (12 valleys, in one spin–orbit branch), at a point near k = (0.45, 0.45, 0.45) (one valley, in one spin–orbit branch, 0.01 eV higher), at a point near k = (0.5, 0.5, 0.45) (one valley, in one spin–orbit branch, 0.02 eV higher), at R (one valley, shared by 3 bands of one spin, 0.04 eV higher) and further off at other points. Here k is in the reciprocal axes of the conventional cell. Valleys with a barrier of under 15 meV between them count as one. Where the coupling parts the spins, a valley that is named for a point may lie beside it.", "The undoped values hang on the gap, and the coefficient above all on the assumption that electrons and holes have the same relaxation time. At 900 K they hold only for a perfect crystal, since a real one's defects can outnumber so few carriers. At 300 and 600 K the gap is too wide for the sums to give them.", "The highest power factor is sought among the dopings of 10¹⁷ to 10²¹ per cm³ that give the coefficient the carriers' own sign, and leave the Fermi level within 0.5 eV of the gap. At 600 and 900 K it is still rising at one of those limits."]}, "run_times": {"this_property": ["r²SCAN+SOC single point with band energies, 3 runs (12 atoms, 54 k-points): from 23 s (bands at 22 k-points) to 2.4 min (bands at 152 k-points) on 16 vCPUs (Intel Xeon), summing to 5.1 min.", "r²SCAN+SOC single point with band energies (12 atoms, 54 k-points, bands at 2 k-points): 48 s on 4 vCPUs (Intel Xeon).", "BoltzTraP2, band interpolation and Boltzmann transport (12 atoms, 22 bands, 270 irreducible k-points): 13 s on 4 vCPUs (AMD EPYC).", "BoltzTraP2, band interpolation and search for valleys (12 atoms, 22 bands, 270 irreducible k-points): 9 s on 4 vCPUs (AMD EPYC).", "Together these used 86 vCPU-minutes."]}}